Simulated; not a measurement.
{"formula": "Bi2MgS4", "space_group": "C2/m", "property": "elastic stiffness", "method": {"name": "r²SCAN, from the stresses under strains of about 1% with the atoms relaxed, at 0 K", "program": "dft", "known_error": "In our tests of r²SCAN on semiconductors and insulators without moments, the bulk modulus was typically 6% from the measured one (167 crystals), and the shear modulus 4%, mostly too high (57)."}, "notes": ["The constants are the independent ones, in Voigt's notation, with x along a and y in the plane of a and b.", "The first three moduli are a polycrystal's, as Hill's means of Reuss's and Voigt's bounds, and they give the sound speeds and the Debye temperature. The hydrostatic bulk modulus is a single crystal's, in the limit of zero pressure. The minimum conductivity is Cahill's estimate of what vibrations alone would carry in the same solid fully disordered, at high temperature, and isn't the crystal's.", "An elastically stable crystal can still have unstable vibrations.", "The values leave out spin–orbit coupling.", "The remaining notes are on the crystal's structure and ground state.", "Without spin–orbit coupling, the gap in r²SCAN of a compound of Pb, Bi or Po can be far wider than the real one, as it is in PbTe and Bi₂Te₃.", "With spin–orbit coupling a gap in r²SCAN is usually too narrow, so it needn't be nearer the real one than the gap without."], "caution": "Some of these results are doubtful; see the notes after them.", "structure": {"cell": {"a": 12.774, "b": 3.919, "c": 15.033, "beta": 114.83}, "sites": [["Bi", "4i", 0.222, 0, 0.37], ["Bi", "4i", 0.3532, 0, 0.1367], ["Mg", "2a", 0, 0, 0], ["Mg", "2c", 0, 0, 0.5], ["S", "4i", 0.0099, 0, 0.1717], ["S", "4i", 0.1659, 0, 0.6766], ["S", "4i", 0.3441, 0, 0.9605], ["S", "4i", 0.3936, 0, 0.5476]], "relaxed_in": "r²SCAN", "starting_structure": "a calculated one from the Open Quantum Materials Database"}, "values": {"bulk_modulus_GPa": 32.7, "shear_modulus_GPa": 13.6, "young_modulus_GPa": 35.8, "poisson_ratio": 0.32, "elastically_stable": true, "elastic_constants_GPa": {"C11": 67.8, "C12": 24.4, "C13": 17.8, "C22": 98.3, "C23": 16.1, "C33": 37.2, "C44": 1.5, "C55": 25.0, "C66": 32.1, "C15": -2.2, "C25": 2.1, "C35": 1.0, "C46": 0.9}, "density_g_per_cm3": 5.55, "hydrostatic_bulk_modulus_GPa": 29.9, "bulk_modulus_bounds_GPa": [29.9, 35.5], "shear_modulus_bounds_GPa": [5.8, 21.4], "universal_anisotropy_index": 14, "bulk_over_shear_modulus": 2.41, "young_moduli_along_x_y_z_GPa": [55.9, 86.4, 31.4], "linear_compressibilities_along_x_y_z_per_TPa": [7.4, 4.87, 21.3], "longitudinal_sound_speed_km_per_s": 3.03, "transverse_sound_speed_km_per_s": 1.56, "mean_sound_speed_km_per_s": 1.75, "debye_temperature_K": 180, "minimum_lattice_thermal_conductivity_W_per_m_K": 0.41}, "ground_state": {"method": "r²SCAN", "program": "dft", "energy_above_hull_meV_per_atom": 0, "magnetic_order": "none"}, "notes_on_the_results": {"notes": ["The crystal is so anisotropic that its polycrystal's shear modulus, and what follows from that, is only a rough guide.", "Its softest strain costs so little that a small error could make it unstable, so the shear modulus, and all that follows from that, is rough."]}, "run_times": {"this_property": ["r²SCAN relaxation in a fixed cell for the elastic constants, 9 runs (14 atoms, 64 k-points): from 10 s (3 steps) to 30 s (7 steps) on 16 vCPUs (AMD EPYC), summing to 3.3 min."]}}